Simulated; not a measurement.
{"formula": "RbSbO2", "space_group": "C2/c", "property": "Seebeck coefficient against doping and temperature", "of": {"carriers": "holes"}, "method": {"name": "Boltzmann equation at a constant relaxation time, on r²SCAN's bands with spin–orbit coupling", "program": "The DFT code and BoltzTraP2 26.3.1", "known_error": "In our only tests with gaps over 1 eV in r²SCAN, on three oxides and TiCoSb, whose gaps reach 2.2 eV, it fell short of all 14 measured coefficients, typically by a third."}, "notes": ["BoltzTraP2 interpolated the bands from 266 k-points that symmetry leaves distinct, and misses further points near the edges by about 1 meV.", "Each mass is that of one parabolic band with as many holes and the same conductivity or Seebeck coefficient.", "While one sign of carrier conducts, the coefficient depends on how the relaxation time changes with energy, and not on its length. The second set of values has scattering in proportion to the density of states, which in doped crystals missed measurements by more, nearly always falling short, and sometimes had the wrong sign.", "Doping only moves the Fermi level in the static crystal's bands, which is crude at 10²¹ per cm³. Phonon drag and polarons are left out, and whether the crystal can be so doped or so heated isn't calculated.", "The remaining notes are on the crystal's structure and ground state.", "The gap in r²SCAN is typically 20 to 30% too narrow, by our tests."], "caution": "Some of these results are doubtful; see the notes after them.", "structure": {"cell": {"a": 8, "b": 9.021, "c": 5.596, "beta": 123.32}, "sites": [["Rb", "4e", 0, 0.1415, 0.25], ["Sb", "4e", 0, 0.5892, 0.25], ["O", "8f", 0.1756, 0.4528, 0.21]], "relaxed_in": "r²SCAN", "starting_structure": "a calculated one from the Materials Project"}, "values": {"net_doping_per_cm3": [1e+18, 1e+19, 1e+20, 1e+21], "seebeck_coefficient_microvolt_per_K": {"300 K": [733, 535, 337, 144], "600 K": [785, 587, 388, 188], "900 K": [809, 610, 412, 210]}, "seebeck_coefficient_with_scattering_by_density_of_states_microvolt_per_K": {"300 K": [715, 517, 323, 159], "600 K": [812, 614, 416, 224], "900 K": [847, 649, 450, 251]}, "seebeck_coefficient_by_axis_microvolt_per_K": {"best conducting": {"300 K": [737, 539, 341, 148], "600 K": [789, 591, 392, 192], "900 K": [812, 614, 415, 214]}, "second": {"300 K": [713, 514, 316, 117], "600 K": [755, 557, 358, 156], "900 K": [778, 580, 381, 179]}, "third": {"300 K": [700, 502, 304, 111], "600 K": [750, 552, 353, 153], "900 K": [774, 576, 377, 176]}}, "conductivity_over_relaxation_time_1e18_per_ohm_m_s": {"300 K": [0.0095, 0.095, 0.94, 9.0], "600 K": [0.0087, 0.087, 0.87, 8.5], "900 K": [0.0084, 0.084, 0.84, 8.2]}, "conductivity_over_relaxation_time_by_axis_1e18_per_ohm_m_s": {"best conducting": {"300 K": [0.024, 0.24, 2.4, 24], "600 K": [0.023, 0.23, 2.3, 23], "900 K": [0.023, 0.23, 2.3, 22]}, "second": {"300 K": [0.0024, 0.024, 0.24, 2.1], "600 K": [0.0018, 0.018, 0.18, 1.6], "900 K": [0.0015, 0.015, 0.15, 1.4]}, "third": {"300 K": [0.0017, 0.017, 0.16, 1.3], "600 K": [0.0012, 0.012, 0.12, 1.0], "900 K": [0.00096, 0.0096, 0.095, 0.86]}}, "fermi_level_below_the_valence_band_top_eV": {"300 K": [-0.16, -0.1, -0.04, 0.04], "600 K": [-0.37, -0.25, -0.13, 0.01], "900 K": [-0.58, -0.4, -0.22, -0.03]}, "conductivity_mass_in_electron_masses": {"300 K": [3.0, 3.0, 3.0, 3.1], "600 K": [3.2, 3.2, 3.2, 3.3], "900 K": [3.4, 3.4, 3.4, 3.4]}, "seebeck_mass_in_electron_masses": {"300 K": [6.4, 6.4, 6.3, 5.8], "600 K": [4.8, 4.8, 4.7, 4.3], "900 K": [3.8, 3.8, 3.8, 3.5]}, "highest_power_factor_over_relaxation_time_1e10_W_per_m_K2_s": {"300 K": 19, "600 K": 30, "900 K": 36}, "doping_at_that_power_factor_per_cm3": {"300 K": 7e+20, "600 K": 1e+21, "900 K": 1e+21}, "seebeck_coefficient_at_that_power_factor_microvolt_per_K": {"300 K": 172, "600 K": 188, "900 K": 210}, "gap_of_these_bands_eV": 2.55}, "ground_state": {"method": "r²SCAN", "program": "dft", "energy_above_hull_meV_per_atom": 0, "magnetic_order": "none"}, "notes_on_the_results": {"notes": ["The bands have a gap of 2.55 eV, against a gap of 2.56 eV without spin–orbit coupling.", "Within 0.3 eV of their top, the valence bands have maxima at the zone-boundary point k = (0, 1, 0) (one valley). Here k is in the reciprocal axes of the conventional cell. Valleys with a barrier of under 15 meV between them count as one.", "The values without an axis are for grains of all orientations side by side. In so low a symmetry the axes are the conductivity's principal ones, which are found anew at each doping and temperature. It can conduct under 5% as well along the third as it does at best, so the coefficient there is of little use.", "The highest power factor is sought among the dopings of 10¹⁷ to 10²¹ per cm³ that give the coefficient the carriers' own sign, and leave the Fermi level within 0.5 eV of the gap. At 600 and 900 K it is still rising at one of those limits.", "The remaining notes are on the crystal's structure and ground state.", "Learned potentials relaxed some other structures of this formula and put them higher, and DFT didn't calculate them, so one may still be lower."]}, "run_times": {"this_property": ["r²SCAN+SOC single point with band energies, 2 runs (8 atoms, 60 k-points): 10 s (bands at 72 k-points) and 24 s (bands at 222 k-points) on 16 vCPUs (AMD EPYC).", "BoltzTraP2, band interpolation and Boltzmann transport (8 atoms, 3 bands, 266 irreducible k-points): 3 s on 4 vCPUs (AMD EPYC).", "BoltzTraP2, band interpolation and search for valleys (8 atoms, 3 bands, 266 irreducible k-points): 2 s on 4 vCPUs (AMD EPYC).", "Together these used 9.4 vCPU-minutes."]}}